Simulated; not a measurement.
{"formula": "W6Fe6C", "space_group": "Fd-3m", "property": "magnetocrystalline anisotropy and orbital moments", "method": {"name": "r²SCAN with spin–orbit coupling, by second variation with a local stand-in for r²SCAN's exchange–correlation kernel in the spins' response", "program": "dft", "known_error": "We haven't tested its orbital moments against measurements."}, "notes": ["Orbital moments are means over a site's atoms, within atomic spheres, in second variation, and positive where parallel to the atom's spin.", "The finest k-mesh has 125 points, with 183 empty bands and a smearing of 0.1 eV.", "An element's sites are numbered as they come in the structure.", "The remaining notes are on the crystal's structure and ground state.", "r²SCAN puts the magnetic metals Cr, Fe and Co too low in energy beside many of their compounds, so one that has been made can seem unstable, most of all where that element is among its competing phases.", "r²SCAN can give a metal moments that are too large, or that the real one lacks, and can choose the wrong order."], "structure": {"origin_choice": 2, "cell": {"a": 11.018}, "sites": [["W", "48f", 0.4301, 0.125, 0.125], ["Fe", "16c", 0, 0, 0], ["Fe", "32e", 0.2065, 0.2065, 0.2065], ["C", "8b", 0.375, 0.375, 0.375]], "relaxed_in": "r²SCAN", "starting_structure": "a measured one from the Crystallography Open Database"}, "values": {"anisotropy_constant_MJ_per_m3": null, "spin_magnetisation_T": 0.98, "orbital_moments_μB": {"spins along a": {"Fe1": 0.1, "Fe2": 0.125, "C": 0.002}}}, "ground_state": {"method": "r²SCAN", "program": "dft", "energy_above_hull_meV_per_atom": 76, "magnetic_order": "ferromagnetic"}, "notes_on_the_results": {"notes": ["Spin–orbit coupling is added to the collinear state by second variation. In r²SCAN the spin moments within atomic spheres are Fe1 2.31, Fe2 2.59 μB.", "The crystal and its order are cubic, so to second order in the coupling no direction is favoured. The fourth-order constant that is left isn't calculated. In a metal it is usually some hundredths of a MJ/m³, but can be much more where an atom has a large orbital moment."]}, "run_times": {"this_property": ["r²SCAN single point with force-theorem magnetic anisotropy (26 atoms, 5×5×5 k-mesh, spin-polarised): 69 s on 16 vCPUs (AMD EPYC)."]}}